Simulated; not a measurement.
{"formula": "Rb2Pd3US6", "space_group": "Fmmm", "property": "magnetic ground state among collinear orders", "method": {"name": "r²SCAN", "program": "dft", "known_error": "On compounds of Ce, Yb and the actinides in our tests, it told rightly whether a magnet has a net moment or is an antiferromagnet in 29 of 41, and gave moments to 30 of 43 that have no magnetic order."}, "notes": ["The moments are spins alone, and a site's is that within a sphere whose radius is about 0.4 of its atom's shortest bond.", "The values with spin–orbit coupling rest on a further run, with no atom moved and the spins started along c. All the others leave it out.", "A partly filled 5f shell has several states in r²SCAN, and a calculation can end in one that is up to 0.1 eV per atom above the lowest, with another gap and another ranking of the magnetic orders.", "The moments on uranium are the spins alone, without the orbital moment, which opposes the spin and is usually as large or larger. The real moments on uranium, and their order, may be quite different, or they may vanish.", "r²SCAN puts the filled 5f levels of uranium too high and the empty ones too low, so the real gap may be much wider than r²SCAN's."], "caution": "Some of these results are doubtful; see the notes after them.", "structure": {"cell": {"a": 9.806, "b": 14.679, "c": 16.954}, "sites": [["Rb", "8f", 0.25, 0.25, 0.25], ["Rb", "8h", 0, 0.2022, 0], ["Pd", "8g", 0.3235, 0, 0], ["Pd", "16n", 0.1613, 0, 0.1582], ["U", "8i", 0, 0, 0.3326], ["S", "16m", 0, 0.109, 0.2006], ["S", "32p", 0.1922, 0.1099, 0.3992]], "relaxed_in": "r²SCAN", "starting_structure": "a measured one from the Crystallography Open Database"}, "values": {"magnetic_order": "ferromagnetic", "kind_of_order_is_decided_in_this_method": false, "net_moment_μB_per_formula_unit": 2.0, "magnetisation_T": 0.076, "site_moments_μB": {"U": 1.81}, "with_spin_orbit": {"sizes_of_spin_moments_μB": {"U": 1.67}, "net_spin_moment_μB_per_formula_unit": 1.89}, "without_it_on_the_same_k_points": {"sizes_of_spin_moments_μB": {"U": 1.81}, "net_spin_moment_μB_per_formula_unit": 2.0}, "list_of_orders": [{"order": "parallel spins", "energy_meV_per_magnetic_atom": 0}, {"order": "spins opposed in none of the U–U pairs at 5.65 Å, none at 5.68 Å and all at 7.86 Å", "energy_meV_per_magnetic_atom": 0.1}, {"order": "spins opposed in half of the U–U pairs at 5.65 Å, none at 5.68 Å and half at 7.86 Å", "energy_meV_per_magnetic_atom": 1.9}, {"order": "spins opposed in all of the U–U pairs at 5.65 Å, none at 5.68 Å and all at 7.86 Å", "energy_meV_per_magnetic_atom": 2.6}]}, "ground_state": {"method": "r²SCAN", "program": "dft", "energy_above_hull_meV_per_atom": 0}, "notes_on_the_results": {"notes": ["By their coarse meshes of k-points, the list's energies can be several meV off.", "The magnetic order is undecided, since the lowest states are too close to rank with confidence. The values are for one of them.", "This is the lowest state found from 11 collinear starts. The list's distances and energies, per U, are from rougher runs with fewer k-points, on the structure relaxed from parallel spins. The list leaves out further states, from +2.7 up."]}}